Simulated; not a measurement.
{"material": "amorphous As₃₁Ge₂₂Te₄₇", "nominal_atomic_percent": {"As": 31.0, "Ge": 22.0, "Te": 47.0}, "how_its_cells_were_made": "A learned potential (a NEP) cooled 6 melts of about 100 atoms (starting temperature 1200 K) at 0.7 K/ps, under 0.3 GPa, and another, PET-MAD, annealed them. VASP, in r²SCAN+rVV10 without spin, then relaxed each glass's atoms and volume at 0 K. The melts were cooled under a load, which was chosen to bring six trial glasses near their measured densities. So fast a quench leaves more disorder than a real glass has, and the composition may really crystallise or unmix.", "cell": "Number 2 of 6. One cell's values scatter about the glass's.", "atoms_in_the_cell": {"As": 32, "Ge": 22, "Te": 48}, "structure": {"method": "A learned potential's quench, last relaxed in r²SCAN+rVV10 by our DFT code.", "cubic_cell_side_angstrom": 14.685, "positions_angstrom": {"As": [[9.79, 12.02, 6.77], [11.72, 6.16, 9.7], [12.47, 9.64, 7.65], [10.1, 4.41, 9.02], [5.55, 7.86, 10.54], [4.01, 8.91, 8.9], [4.1, 3.37, 13.53], [12.18, 3.82, 0.2], [8.61, 5.87, 11.69], [11.85, 9.11, 2.16], [7.63, 0.18, 13.25], [9.77, 3.74, 11.35], [7.6, 2.46, 11.09], [1.52, 9.46, 6.02], [1.17, 4.73, 6.25], [14.12, 13.16, 10.2], [10.51, 7.44, 11.49], [12.24, 7.06, 13.25], [14.27, 0.74, 6.06], [5.49, 5.03, 12.39], [12.8, 4.72, 12.65], [7.46, 1.97, 4.5], [8.86, 13.61, 2.32], [3.73, 6.61, 11.73], [4.88, 10.19, 5.24], [10.46, 0.63, 9.8], [12.24, 9.74, 4.57], [2.5, 7.26, 3.24], [1.06, 1.22, 13.0], [13.72, 4.94, 1.79], [6.71, 11.08, 0.35], [11.66, 2.51, 8.47]], "Ge": [[6.03, 1.94, 14.21], [1.28, 13.58, 5.83], [0.61, 2.59, 7.41], [3.47, 12.42, 10.53], [13.27, 2.96, 3.26], [7.03, 13.54, 0.64], [0.39, 12.07, 12.18], [10.83, 7.82, 8.07], [7.64, 8.33, 6.91], [11.46, 12.18, 11.37], [9.96, 1.01, 1.66], [0.01, 10.14, 4.19], [7.03, 11.62, 10.72], [10.91, 5.95, 0.31], [10.12, 12.18, 0.73], [4.41, 4.36, 5.91], [14.46, 8.19, 7.28], [4.49, 8.74, 3.23], [7.09, 3.86, 0.77], [3.12, 5.99, 1.13], [5.29, 5.14, 2.0], [1.16, 4.4, 0.61]], "Te": [[4.8, 12.46, 3.8], [13.6, 6.06, 6.05], [7.48, 10.1, 4.99], [6.99, 3.7, 6.36], [5.45, 13.7, 11.56], [9.48, 6.66, 6.13], [3.3, 2.21, 7.5], [5.93, 4.13, 9.96], [7.81, 13.61, 6.14], [13.97, 2.93, 9.68], [5.13, 0.38, 1.49], [2.24, 10.35, 11.51], [6.57, 7.17, 3.1], [0.84, 1.98, 4.15], [7.95, 0.92, 8.98], [11.43, 12.21, 4.64], [6.05, 9.69, 12.36], [11.49, 13.72, 7.93], [8.79, 9.11, 9.13], [12.51, 0.76, 2.07], [11.56, 3.47, 5.13], [1.67, 1.83, 0.78], [3.74, 14.59, 5.67], [12.77, 14.56, 11.98], [0.69, 12.57, 3.5], [1.73, 14.31, 9.64], [2.34, 5.54, 8.51], [0.71, 8.73, 2.05], [4.25, 3.26, 3.47], [8.94, 3.38, 2.66], [9.27, 12.17, 12.91], [5.18, 7.36, 7.04], [8.33, 6.04, 14.3], [3.18, 1.99, 11.54], [0.72, 4.83, 12.76], [13.0, 10.73, 13.26], [12.74, 12.3, 0.88], [9.89, 1.39, 13.79], [1.8, 13.49, 13.81], [3.42, 7.93, 14.05], [10.84, 6.76, 2.78], [4.34, 10.78, 1.36], [0.49, 7.39, 9.68], [5.08, 11.32, 8.67], [13.04, 9.53, 10.22], [9.76, 1.08, 5.52], [9.38, 9.84, 1.63], [1.2, 11.59, 7.54]]}}, "density": {"method": "The volume that VASP's r²SCAN+rVV10 gave after the learned potential's quench.", "known_error": "It was about 4% under the measured density in 32 chalcogenide glasses and films.", "g_per_cm3": 5.31}, "thermal_conductivity": {"method": "Calculated by the harmonic theory of Allen and Feldman, in r²SCAN+rVV10 without spin, by our plane-wave PAW DFT code. That relaxed the cell's atoms again at its volume, to 0.003 eV/Å, and found its force constants by perturbation theory, at 300 eV and Γ. They were interpolated to 4×4×4 wavevectors. The long-ranged forces of the Born charges are left out in this cell, where the filled and empty levels at that k-point, which may be a defect's, lie within 0.5 eV, and the levels there are smeared by 0.05 eV. A mode's diffusivity sums its couplings to the others by the heat flux, and we gave that sum's delta function a Gaussian's standard deviation of 0.32 meV, which is four spacings of the lower half of the modes. The modes have Bose–Einstein statistics, and the structure is frozen at every temperature. Anharmonicity, the long free paths of sound waves, any electrons' heat and a film's interfaces are left out.", "known_error": "It usually reads low, and it failed its check on changes. For about 35 chalcogenide glasses and films at room temperature, it gave a median of about 0.75 of the measured value, and 0.6 to 1.15 for eight in ten. Most bulk selenides read about 0.7, as did Ge₂Sb₂Te₅, the best-measured film, while one laboratory's films and two Te-rich glasses mostly read high. It followed the changes among bulk Ge–Ga–Se glasses, but among like tellurides it did worse than assuming none. Other temperatures are unchecked, and many such glasses soften or crystallise below 600 K.", "at_300_k_w_per_m_k": 0.146, "along_x_y_and_z_at_300_k_w_per_m_k": [0.143, 0.16, 0.136], "by_temperature_w_per_m_k": {"100 K": 0.136, "150 K": 0.142, "200 K": 0.144, "250 K": 0.145, "300 K": 0.146, "400 K": 0.147, "500 K": 0.147, "600 K": 0.147}}, "run_times": ["r²SCAN+rVV10 relaxation, perturbation theory and Allen–Feldman sums in our DFT code (102 atoms): 2,097 s on 16 vCPUs (AMD EPYC)."]}